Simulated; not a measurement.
{"formula": "CuZnGaSe3", "space_group": "Cm", "property": "Seebeck coefficient against doping and temperature", "of": {"carriers": "holes"}, "method": {"name": "Boltzmann equation at a constant relaxation time, on r²SCAN's bands with spin–orbit coupling", "program": "The DFT code and BoltzTraP2 26.3.1", "known_error": "In our tests on 18 doped crystals with gaps under 1 eV in r²SCAN, it missed 76 measured coefficients by 24 μV/K in the median, and nine in ten by under 100."}, "notes": ["BoltzTraP2 interpolated the bands from 342 k-points that symmetry leaves distinct, and misses further points near the edges by about 1 meV.", "The undoped values hang on the gap, and the coefficient above all on the assumption that electrons and holes have the same relaxation time. At 300 K they hold only for a perfect crystal, since a real one's defects can outnumber so few carriers.", "Each mass is that of one parabolic band with as many holes and the same conductivity or Seebeck coefficient. Those are of the holes alone, and count the undoped crystal's own among them.", "While one sign of carrier conducts, the coefficient depends on how the relaxation time changes with energy, and not on its length. The second set of values has scattering in proportion to the density of states, which in doped crystals missed measurements by more, nearly always falling short, and sometimes had the wrong sign.", "The highest power factor is sought among the dopings of 10¹⁷ to 10²¹ per cm³ that give the coefficient the carriers' own sign, and leave the Fermi level within 0.5 eV of the gap.", "Doping only moves the Fermi level in the static crystal's bands, which is crude at 10²¹ per cm³. Phonon drag and polarons are left out, and whether the crystal can be so doped or so heated isn't calculated.", "The remaining notes are on the crystal's structure and ground state.", "r²SCAN puts Cu's and Ag's filled d levels too high, so such a compound's gap is typically 0.6 to 1.1 eV too narrow, and can close."], "caution": "Some of these results are doubtful; see the notes after them.", "structure": {"cell": {"a": 13.153, "b": 3.971, "c": 5.63, "beta": 115.33}, "sites": [["Cu", "2a", 0, 0, 0], ["Zn", "2a", 0.3358, 0, 0.3422], ["Ga", "2a", 0.6635, 0, 0.6838], ["Se", "2a", 0.1636, 0, 0.4212], ["Se", "2a", 0.4996, 0, 0.763], ["Se", "2a", 0.8347, 0, 0.0857]], "relaxed_in": "r²SCAN", "starting_structure": "a calculated one from the Materials Project"}, "values": {"net_doping_per_cm3": [1e+18, 1e+19, 1e+20, 1e+21], "seebeck_coefficient_microvolt_per_K": {"300 K": [552, 354, 166, 31], "600 K": [238, 420, 232, 65], "900 K": [-123, 252, 271, 99]}, "seebeck_coefficient_with_scattering_by_density_of_states_microvolt_per_K": {"300 K": [492, 301, 136, 10], "600 K": [-392, 112, 196, 28], "900 K": [-222, -283, 116, 51]}, "seebeck_coefficient_by_axis_microvolt_per_K": {"best conducting": {"300 K": [551, 354, 165, 31], "600 K": [405, 423, 231, 64], "900 K": [10, 350, 271, 95]}, "second": {"300 K": [556, 359, 169, 29], "600 K": [46, 415, 232, 59], "900 K": [-205, 117, 267, 94]}, "third": {"300 K": [545, 356, 199, 89], "600 K": [-458, 156, 341, 209], "900 K": [-292, -315, 361, 284]}}, "conductivity_over_relaxation_time_1e18_per_ohm_m_s": {"300 K": [0.047, 0.47, 4.3, 29], "600 K": [0.065, 0.39, 3.7, 27], "900 K": [0.47, 0.47, 3.2, 25]}, "conductivity_over_relaxation_time_by_axis_1e18_per_ohm_m_s": {"best conducting": {"300 K": [0.12, 1.2, 11, 72], "600 K": [0.13, 0.98, 9.3, 68], "900 K": [0.68, 1.0, 8.1, 61]}, "second": {"300 K": [0.022, 0.22, 2.0, 14], "600 K": [0.042, 0.19, 1.8, 13], "900 K": [0.41, 0.28, 1.5, 12]}, "third": {"300 K": [0.0004, 0.0039, 0.034, 0.66], "600 K": [0.02, 0.0069, 0.05, 0.96], "900 K": [0.33, 0.11, 0.097, 1.5]}}, "undoped_seebeck_coefficient_microvolt_per_K": {"300 K": -455, "600 K": -227, "900 K": -159}, "undoped_seebeck_coefficient_with_scattering_by_density_of_states_microvolt_per_K": {"300 K": -668, "600 K": -317, "900 K": -207}, "undoped_seebeck_coefficient_by_axis_microvolt_per_K": {"best conducting": {"300 K": -215, "600 K": -87, "900 K": -52}, "second": {"300 K": -589, "600 K": -304, "900 K": -219}, "third": {"300 K": -730, "600 K": -384, "900 K": -279}}, "undoped_conductivity_over_relaxation_time_1e18_per_ohm_m_s": {"300 K": 0.00056, "600 K": 0.086, "900 K": 0.53}, "undoped_conductivity_over_relaxation_time_by_axis_1e18_per_ohm_m_s": {"best conducting": {"300 K": 0.00076, "600 K": 0.12, "900 K": 0.72}, "second": {"300 K": 0.0005, "600 K": 0.078, "900 K": 0.48}, "third": {"300 K": 0.00042, "600 K": 0.065, "900 K": 0.4}}, "undoped_carriers_of_each_sign_per_cm3": {"300 K": 1700000000000000.0, "600 K": 3.2e+17, "900 K": 2.4e+18}, "fermi_level_below_the_valence_band_top_eV": {"300 K": [-0.1, -0.04, 0.03, 0.22], "600 K": [-0.26, -0.14, -0.01, 0.2], "900 K": [-0.36, -0.26, -0.07, 0.18]}, "conductivity_mass_in_electron_masses": {"300 K": [0.6, 0.6, 0.65, 0.97], "600 K": [0.72, 0.73, 0.76, 1.0], "900 K": [0.85, 0.85, 0.87, 1.1]}, "seebeck_mass_in_electron_masses": {"300 K": [1.6, 1.6, 1.5, 1.0], "600 K": [1.4, 1.4, 1.4, 1.1], "900 K": [1.3, 1.3, 1.3, 1.2]}, "highest_power_factor_over_relaxation_time_1e10_W_per_m_K2_s": {"300 K": 12, "600 K": 22, "900 K": 31}, "doping_at_that_power_factor_per_cm3": {"300 K": 1e+20, "600 K": 2e+20, "900 K": 3e+20}, "seebeck_coefficient_at_that_power_factor_microvolt_per_K": {"300 K": 166, "600 K": 172, "900 K": 174}, "gap_of_these_bands_eV": 0.42}, "ground_state": {"method": "r²SCAN", "program": "dft", "energy_above_hull_meV_per_atom": 15, "magnetic_order": "none"}, "notes_on_the_results": {"notes": ["The undoped crystal's own electrons and holes change the coefficient by 10 μV/K or more up to 10¹⁸ per cm³ at 600 K and up to 10¹⁹ at 900 K, and the second set's often at heavier doping and lower temperature too. Those values, of which some even have their sign reversed, hang on the gap, and on giving electrons and holes the same relaxation time. r²SCAN usually makes a gap too narrow. HSE06 gives these bands a gap of 1.17 eV.", "The bands have a gap of 0.42 eV, against a gap of 0.43 eV without spin–orbit coupling.", "Within 0.3 eV of their top, the valence bands have maxima at Γ (one valley).", "The values without an axis are for grains of all orientations side by side. In so low a symmetry the axes are the conductivity's principal ones, which are found anew at each doping and temperature. It can conduct under 5% as well along the third as it does at best, so the coefficient there is of little use, and a few carriers of the other sign can set it."]}, "run_times": {"this_property": ["r²SCAN+SOC single point with band energies, 4 runs (6 atoms, 135 k-points): from 16 s (bands at 94 k-points) to 23 s (bands at 108 k-points) on 16 vCPUs (AMD EPYC), summing to 79 s.", "BoltzTraP2, band interpolation and Boltzmann transport (6 atoms, 8 bands, 342 irreducible k-points): 23 s on 4 vCPUs (AMD EPYC).", "BoltzTraP2, band interpolation and search for valleys (6 atoms, 8 bands, 342 irreducible k-points): 20 s on 4 vCPUs (AMD EPYC).", "Together these used 24 vCPU-minutes."]}}